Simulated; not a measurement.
{"formula": "Ca4Se3S", "space_group": "P4/mmm", "property": "refractive index and optical absorption", "method": {"name": "r²SCAN+rVV10 by independent particles, moved to HSE06's gap, without excitons, local fields, phonons or spin–orbit coupling", "program": "dft", "known_error": "In our tests on 54 crystals with direct gaps over 1.2 eV, it missed the refractive index measured below the gap by 3% on average, while Abbe numbers were about a quarter too high, and absorption near the edge was often only half the measured."}, "notes": ["The onsets share the error of HSE06's gap. In our tests on 150 semiconductors to which it gave 1 to 4 eV, HSE06 missed the measured gap by 0.3 eV on average, and was up to about 1 eV too narrow in ionic ones.", "The remaining notes are on the crystal's structure and ground state.", "The gap in r²SCAN+rVV10 is typically 20 to 30% too narrow, by our tests."], "caution": "Some of these results are doubtful; see the notes after them.", "structure": {"cell": {"a": 4.139, "c": 11.698}, "sites": [["Ca", "1a", 0, 0, 0], ["Ca", "1b", 0, 0, 0.5], ["Ca", "2h", 0.5, 0.5, 0.2556], ["Se", "1c", 0.5, 0.5, 0], ["Se", "2g", 0, 0, 0.2518], ["S", "1d", 0.5, 0.5, 0.5]], "relaxed_in": "r²SCAN+rVV10", "starting_structure": "a calculated one from the Open Quantum Materials Database"}, "values": {"refractive_index_at_long_wavelengths": 2.22, "electronic_permittivity": 4.94, "refractive_index_at_589_nm": 2.32, "birefringence_at_long_wavelengths": 0.001, "birefringence_at_589_nm": 0.002, "abbe_number": 16, "onset_of_direct_absorption_at_1_per_μm_eV": 3.93, "onset_above_band_gap_eV": 0.92, "onset_of_direct_absorption_at_10_per_μm_eV": 4.07, "direct_absorption_at_589_nm_per_μm": 0, "efficiency_of_an_ideal_solar_cell_0.5_μm_thick_by_direct_absorption_percent": 0.4}, "ground_state": {"method": "r²SCAN+rVV10", "program": "dft", "energy_above_hull_meV_per_atom": 9, "magnetic_order": "none"}, "notes_on_the_results": {"notes": ["Every transition is moved up by 0.54 eV, which makes the least direct gap 3.02 eV, as in HSE06. That is also its band gap.", "The transition across r²SCAN+rVV10's least direct gap, at Γ, is weak: its Kane energy 2|p|²/m is 0.02 eV, as a mean over polarisations (0.02 across c and 0.00 along c). That is summed over the 2 transitions within about 0.03 eV of the lowest. The first transition at that point whose mean Kane energy is 1 eV or more lies 1.03 eV higher.", "Direct absorption that is under 1 per μm, but can still matter in a thick piece, begins at the least direct gap of 3.02 eV.", "Some polarisation reaches 1 per μm at 3.81 eV, and at 3.97 eV all of them do, a spread of 0.16 eV. By axis, it is first reached at 3.81 eV across c and 3.97 eV along c.", "Up to 10 eV, the mean ε₂, smoothed, has a peak of 7.9 at 6.9 eV.", "Sunlight (AM1.5G) offers 1.8 mA/cm² above the band gap of 3.02 eV, of which a film 500 nm thick on a mirror, with no reflection at its front, absorbs 0.2. With only the radiative loss of a perfect absorber with that gap, a film's efficiency would be 0.4%.", "Spin–orbit coupling, which is left out, narrows the least direct gap by 0.14 eV, and may move the onsets by as much."]}, "run_times": {"this_property": ["HSE06 single point with band energies (8 atoms, 50 k-points, bands at 2 k-points): 14 s on 16 vCPUs (AMD EPYC).", "r²SCAN+rVV10 single point with independent-particle optics, 2 runs (8 atoms, 100 k-points): 15 s (1 k-point for the optics, 35 empty bands) and 1.8 min (57 empty bands) on 4 vCPUs (AMD EPYC).", "Together these used 12 vCPU-minutes."]}}